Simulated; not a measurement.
{"property": "hyperfine couplings of a paramagnetic defect, as ESR and ENDOR would see them", "host": "wurtzite AlN", "formula": "AlN", "defect": "Li on a site of Al next to Sc on a site of Al", "symbol": "Li_Al–Sc_Al", "charge": -1, "spin_S": "1/2", "method": "Every coupling is calculated by DFT, and not measured, in the plane-wave PAW program VASP 6.6.1 (a patched build), with the tensors as in Szász, Hornos, Marsman and Gali (Phys. Rev. B 88, 075202). Each is under its method's name: the screened hybrid HSE06; DD-PBE0, an unscreened hybrid with a share of 1/ε∞ = 0.236 of exact exchange (with ε∞ from r²SCAN in our DFT code); the meta-GGA r²SCAN; or the GGA PBEsol. With less exact exchange a trapped carrier tends to spread further. The cell has 160 sites, on r²SCAN's lattice from our DFT code, with the Γ point alone, a cutoff of 435 eV and the PAW files Al_GW, Li_sv_GW, N and Sc_sv. The starting structure and the spin came from an earlier search over sites, shapes and spins, in r²SCAN and HSE06 in our DFT code. HSE06 relaxed it at that spin, aiming at forces under 0.05 eV/Å. Each method was then made self-consistent at that one structure and spin, from HSE06's orbitals. To show the one k-point's error, which is probably smaller in the hybrids, PBEsol was also run on a 2×2×2 Monkhorst–Pack mesh. The contact term includes VASP's perturbative term for the core's polarisation at N and Sc, which VASP finds with a GGA's potential in every method. It leaves out the frozen core's polarisation at Al. The calculation is scalar-relativistic, with no spin–orbit coupling, and so has no g shift and no orbital term. It has no vibrations either. Nuclear spins, moments and abundances are from EasySpin's table, after Stone (IAEA INDC(NDS)-0658 and 0650).", "lab_check": "For nuclei other than transition-metal guests' own, the method passed its check against 73 measured couplings of 45 centres: HSE06's median error in a coupling's size was 7%, with 65 within 30%. DD-PBE0's was 7%, r²SCAN's 10% and PBEsol's 19%. HSE06's median error in 16 measured quadrupole couplings' sizes was 8%, and 58 of 71 centres had the point group of their source's model. Signs weren't checked, and many of the measured values were read from abstracts or from others' tables. Another 8 measured centres have no finished calculation.", "known_error": "In tests in HSE06 on a few centres, the largest coupling of the atom with the most spin changed by up to 7% in a cell twice as large (5 centres, in SiC, AlN, Si₃N₄ and HfO₂), by up to 3% with a higher cutoff and finer grids (9 centres), and by under 1% when relaxed further (10). In the first two of those tests, weaker couplings changed by up to 11% and 6%. All of those were at the Γ point. For five more centres in smaller cells of InGaZnO₄, In₂O₃ and ZnO, three of them at a mean-value point, the higher cutoff and finer grids changed none by over 4%. In narrower gaps the spin reaches further, and the errors are larger: for Se⁺ in Si, in PBEsol, 512 sites on a mesh changed the nearest Si's coupling by about 20%, and a weaker one by over a factor of two. Each PAW file was tested on a few small radicals or free ions, against all-electron X2C in PySCF in the same functional, with the coupling's operator by our own code. Each isotope below has VASP's error in a for the worst test with s-like spin, and for the worst with pure p or d spin, whose a comes from polarisation alone, where there was such a test. Those errors are percentages of the all-electron HSE06 value, and a positive one lies on the side away from zero. With p or d spin, much of r²SCAN's and PBEsol's difference from HSE06 in a is this error in the core's treatment, so b and the atoms' spins compare the functionals more fairly. The field gradients weren't tested in that way. Quadrupole couplings of B, Zn, Ga, Ge and In may be somewhat off. Searching 61 defects again, with three times the random moves, found a lower state at 7 of their 183 stable charges (4%).", "definitions": "Couplings are for H = S·A·I, with the state's whole spin S, and include the sign of the isotope's magnetic moment. The isotropic part a is the contact term. The axial part b is half of the dipolar principal value of largest size, so an axial tensor has a + 2b along its axis and a − b across it. At g = 2, 28.0 MHz splits a line by 1 mT. Vzz is the electric field gradient's principal value of largest size, and η is |Vxx − Vyy|/|Vzz|. In the methods other than HSE06, b and Vzz are from the principal values whose axes lie nearest to HSE06's. An atom's spin is the net spin, in electrons, of all the space that is nearer to it than to any other atom, so a vacancy's is shared among its neighbours. The parts by angular momentum are those within its PAW sphere, which misses much of a diffuse orbital and can take in some of a neighbour's. Places are in Å from the defect's middle. They and the axes are in the Cartesian frame of the primitive cell below. A small v is a vacancy.", "notes": ["The quadrupole coupling of Al may be somewhat too small, through its PAW file.", "The quadrupole coupling of Li may be somewhat too large. "], "structure_in_HSE06": {"in_words": "One Li lies on a 4-fold site of Al, with 4 N at 1.95 to 2.29 Å. One Sc lies on a 4-fold site of Al, with 5 N at 2.03 to 2.78 Å. Those two atoms are 3.10 Å apart.", "atoms_as_element_x_y_z_spin": ["Li 0.79 0.46 -1.25 0.02", "Sc -0.79 -0.46 1.25 0.00", "N 2.44 -0.52 -1.62 0.05", "N 0.78 2.38 -1.62 0.05", "N -0.90 -0.52 -1.53 0.02", "N -2.50 0.55 0.82 0.00", "N -0.78 -2.45 0.82 0.00", "N 0.97 0.56 1.02 0.72", "N -0.78 -0.45 3.38 0.02"]}, "spin_on_all_atoms_by_element": {"HSE06": {"Al": 0.0, "Li": 0.02, "N": 0.98, "Sc": 0.0}, "DD-PBE0": {"Al": 0.0, "Li": 0.02, "N": 0.98, "Sc": 0.0}, "r²SCAN": {"Al": 0.01, "Li": 0.02, "N": 0.98, "Sc": 0.0}, "PBEsol": {"Al": 0.02, "Li": 0.02, "N": 0.95, "Sc": 0.0}, "PBEsol on the mesh": {"Al": 0.02, "Li": 0.02, "N": 0.95, "Sc": 0.0}}, "isotopes": {"⁴⁵Sc": {"I": "7/2", "γ/2π_MHz/T": 10.359, "Q_barn": -0.22, "natural_abundance_percent": 100.0, "tests_on_radicals": {"with pure d spin": {"all_electron_a_in_HSE06_MHz": -230, "VASP's_error_percent": {"HSE06": 3, "r²SCAN": -24, "PBEsol": 4}}, "with s-like spin": {"all_electron_a_in_HSE06_MHz": 1569, "VASP's_error_percent": {"HSE06": -4, "r²SCAN": 1, "PBEsol": -4}}, "VASP's_error_in_b_in_HSE06_percent": 13}}, "⁷Li": {"I": "3/2", "γ/2π_MHz/T": 16.548, "Q_barn": -0.04, "natural_abundance_percent": 92.41, "tests_on_radicals": {"with s-like spin": {"all_electron_a_in_HSE06_MHz": 385, "VASP's_error_percent": {"HSE06": -5, "r²SCAN": -7, "PBEsol": -4}}}}, "¹⁴N": {"I": "1", "γ/2π_MHz/T": 3.078, "Q_barn": 0.02044, "natural_abundance_percent": 99.632, "tests_on_radicals": {"with s-like spin": {"all_electron_a_in_HSE06_MHz": 127, "VASP's_error_percent": {"HSE06": 2, "r²SCAN": 13, "PBEsol": 5}}, "with pure p spin": {"all_electron_a_in_HSE06_MHz": 26.2, "VASP's_error_percent": {"HSE06": 6, "r²SCAN": 67, "PBEsol": 22}}, "VASP's_error_in_b_in_HSE06_percent": 3}}, "²⁷Al": {"I": "5/2", "γ/2π_MHz/T": 11.103, "Q_barn": 0.1466, "natural_abundance_percent": 100.0, "tests_on_radicals": {"with s-like spin": {"all_electron_a_in_HSE06_MHz": 640, "VASP's_error_percent": {"HSE06": -1, "r²SCAN": -5, "PBEsol": 0}}, "with pure p spin": {"all_electron_a_in_HSE06_MHz": -118, "VASP's_error_percent": {"HSE06": 4, "r²SCAN": 11, "PBEsol": -4}}, "VASP's_error_in_b_in_HSE06_percent": 0}}}, "about_the_shells": "No symmetry was imposed on the runs. The approximate point group has those of the crystal's operations that keep the nearby atoms within 0.07 Å (0.2 Å in a flexible network, if its bonds match), and the main spins and their couplings within 15%, in HSE06 or on a mesh if one was run. Spins and tensors are averaged over it, since the supercell and its k-point often have less symmetry than the defect. Where they split like nuclei by more than that, the group found is too low. A shell is the nuclei of one element that lie about as far from the defect's middle and whose principal values match within about 5% of the largest, by symmetry or by chance. Its values are their mean, and its place, neighbours and axis are those of one of them. Only the defect's own atoms, those with the most spin and the most strongly coupled are given, and none that lies nearly as close to the defect's image in the next cell. The values are for one frozen structure, whose spin can be gathered on fewer atoms than ESR finds. A real centre that hops or tunnels between like distortions shows their average, and one on another of the host's sites may differ.", "approximate_point_group": "Cs", "shells": [{"nucleus": "⁴⁵Sc", "count": 1, "role": "the defect's own", "place_Å": "-0.79 -0.46 1.25", "from_the_nearest_atom_with_the_most_spin_Å": 2.05, "neighbours": "5 N at 2.03 to 2.78 Å", "spin_on_each_atom": {"HSE06": 0.002, "DD-PBE0": 0.002, "r²SCAN": 0.0, "PBEsol": 0.004, "PBEsol on the mesh": 0.004}, "spin_in_its_sphere_in_HSE06": {"s": -0.002, "p": 0.001, "d": 0.002}, "isotropic_a_MHz": {"HSE06": -19.1, "DD-PBE0": -19.0, "r²SCAN": -20.0, "PBEsol": -14.6, "PBEsol on the mesh": -14.7}, "core's_part_of_a_in_HSE06_MHz": 0.01, "axial_b_MHz": {"HSE06": 4.56, "DD-PBE0": 4.56, "r²SCAN": 4.51, "PBEsol": 3.86, "PBEsol on the mesh": 3.82}, "principal_values_in_HSE06_MHz": [-23.7, -23.6, -9.98], "axis_of_b_in_HSE06": "0.79 0.46 0.40", "quadrupole_coupling_eQVzz/h_MHz": {"HSE06": -20.4, "DD-PBE0": -20.5, "r²SCAN": -20.7, "PBEsol": -21.2, "PBEsol on the mesh": -21.3}, "η_in_HSE06": 0.27}, {"nucleus": "⁷Li", "count": 1, "role": "the defect's own", "place_Å": "0.79 0.46 -1.25", "from_the_nearest_atom_with_the_most_spin_Å": 2.29, "neighbours": "4 N at 1.95 to 2.29 Å", "spin_on_each_atom": {"HSE06": 0.017, "DD-PBE0": 0.017, "r²SCAN": 0.016, "PBEsol": 0.019, "PBEsol on the mesh": 0.02}, "spin_in_its_sphere_in_HSE06": {"s": -0.001, "p": 0.001}, "isotropic_a_MHz": {"HSE06": -7.57, "DD-PBE0": -7.48, "PBEsol": 2.68, "PBEsol on the mesh": 3.31}, "axial_b_MHz": {"HSE06": 2.62, "DD-PBE0": 2.6, "r²SCAN": 2.19, "PBEsol": 1.52, "PBEsol on the mesh": 1.54}, "principal_values_in_HSE06_MHz": [-10.4, -10.0, -2.33], "axis_of_b_in_HSE06": "0.08 0.05 1.00", "quadrupole_coupling_eQVzz/h_MHz": {"HSE06": -0.39, "DD-PBE0": -0.39, "r²SCAN": -0.37, "PBEsol": -0.32, "PBEsol on the mesh": -0.32}, "η_in_HSE06": 0.14}, {"nucleus": "¹⁴N", "count": 1, "role": "the one with the most spin in HSE06", "place_Å": "0.97 0.56 1.02", "neighbours": "2 Al at 1.85 Å, 1 Sc at 2.05 Å and 1 Li at 2.29 Å", "spin_on_each_atom": {"HSE06": 0.719, "DD-PBE0": 0.715, "r²SCAN": 0.645, "PBEsol": 0.506, "PBEsol on the mesh": 0.511}, "spin_in_its_sphere_in_HSE06": {"s": 0.016, "p": 0.468}, "isotropic_a_MHz": {"HSE06": 20.6, "DD-PBE0": 20.1, "r²SCAN": 38.2, "PBEsol": 13.3, "PBEsol on the mesh": 13.5}, "core's_part_of_a_in_HSE06_MHz": -32.8, "axial_b_MHz": {"HSE06": 33.1, "DD-PBE0": 33.0, "r²SCAN": 30.5, "PBEsol": 23.1, "PBEsol on the mesh": 23.3}, "principal_values_in_HSE06_MHz": [86.9, -12.7, -12.4], "axis_of_b_in_HSE06": "-0.15 -0.09 0.98", "quadrupole_coupling_eQVzz/h_MHz": {"HSE06": 5.77, "DD-PBE0": 5.75, "r²SCAN": 5.18, "PBEsol": 4.11, "PBEsol on the mesh": 4.15}, "η_in_HSE06": 0.26}, {"nucleus": "²⁷Al", "count": 2, "place_Å": "2.44 -0.48 1.45", "from_the_nearest_atom_with_the_most_spin_Å": 1.85, "neighbours": "4 N at 1.85 to 1.91 Å", "spin_on_each_atom": {"HSE06": -0.002, "DD-PBE0": -0.002, "r²SCAN": -0.003, "PBEsol": 0.0, "PBEsol on the mesh": 0.0}, "spin_in_its_sphere_in_HSE06": {"s": -0.003, "p": -0.005, "d": 0.004}, "isotropic_a_MHz": {"HSE06": -25.4, "DD-PBE0": -25.2, "r²SCAN": -23.9, "PBEsol": -17.2, "PBEsol on the mesh": -17.1}, "axial_b_MHz": {"HSE06": 1.08, "DD-PBE0": 1.08, "r²SCAN": 0.78, "PBEsol": 0.76, "PBEsol on the mesh": 0.79}, "principal_values_in_HSE06_MHz": [-26.8, -26.2, -23.3], "axis_of_b_in_HSE06": "0.81 -0.59 0.08", "quadrupole_coupling_eQVzz/h_MHz": {"HSE06": 5.21, "DD-PBE0": 5.21, "r²SCAN": 5.11, "PBEsol": 5.18, "PBEsol on the mesh": 5.17}, "η_in_HSE06": 0.5}, {"nucleus": "¹⁴N", "count": 2, "place_Å": "2.44 -0.52 -1.62", "from_the_nearest_atom_with_the_most_spin_Å": 3.21, "neighbours": "3 Al at 1.82 to 1.85 Å and 1 Li at 1.95 Å", "spin_on_each_atom": {"HSE06": 0.052, "DD-PBE0": 0.053, "r²SCAN": 0.073, "PBEsol": 0.098, "PBEsol on the mesh": 0.098}, "spin_in_its_sphere_in_HSE06": {"s": 0.002, "p": 0.038}, "isotropic_a_MHz": {"HSE06": 4.35, "DD-PBE0": 4.3, "r²SCAN": 6.35, "PBEsol": 4.16, "PBEsol on the mesh": 4.13}, "core's_part_of_a_in_HSE06_MHz": -2.64, "axial_b_MHz": {"HSE06": 2.8, "DD-PBE0": 2.84, "r²SCAN": 3.78, "PBEsol": 4.71, "PBEsol on the mesh": 4.72}, "principal_values_in_HSE06_MHz": [9.96, 1.56, 1.55], "axis_of_b_in_HSE06": "-0.59 0.37 0.71", "quadrupole_coupling_eQVzz/h_MHz": {"HSE06": 0.56, "DD-PBE0": 0.56, "r²SCAN": 0.56, "PBEsol": 0.6, "PBEsol on the mesh": 0.58}, "η_in_HSE06": 0.94}, {"nucleus": "¹⁴N", "count": 2, "place_Å": "2.34 -0.46 3.36", "from_the_nearest_atom_with_the_most_spin_Å": 2.89, "neighbours": "4 Al at 1.89 to 1.91 Å", "spin_on_each_atom": {"HSE06": 0.04, "DD-PBE0": 0.041, "r²SCAN": 0.043, "PBEsol": 0.044, "PBEsol on the mesh": 0.043}, "spin_in_its_sphere_in_HSE06": {"s": 0.002, "p": 0.03}, "isotropic_a_MHz": {"HSE06": 3.68, "DD-PBE0": 3.63, "r²SCAN": 4.34, "PBEsol": 2.46, "PBEsol on the mesh": 2.4}, "core's_part_of_a_in_HSE06_MHz": -2.18, "axial_b_MHz": {"HSE06": 2.35, "DD-PBE0": 2.35, "r²SCAN": 2.45, "PBEsol": 2.35, "PBEsol on the mesh": 2.3}, "principal_values_in_HSE06_MHz": [8.38, 1.36, 1.31], "axis_of_b_in_HSE06": "0.48 -0.30 0.82", "quadrupole_coupling_eQVzz/h_MHz": {"HSE06": -0.14, "DD-PBE0": -0.14, "r²SCAN": -0.14, "PBEsol": -0.13, "PBEsol on the mesh": -0.11}, "η_in_HSE06": 0.89}, {"nucleus": "²⁷Al", "count": 1, "place_Å": "0.78 0.45 3.93", "from_the_nearest_atom_with_the_most_spin_Å": 2.92, "neighbours": "4 N at 1.88 to 1.91 Å", "spin_on_each_atom": {"HSE06": -0.002, "DD-PBE0": -0.002, "r²SCAN": -0.002, "PBEsol": 0.0, "PBEsol on the mesh": 0.0}, "spin_in_its_sphere_in_HSE06": {"s": 0.001, "p": -0.001}, "isotropic_a_MHz": {"HSE06": 7.38, "DD-PBE0": 7.54, "r²SCAN": 7.13, "PBEsol": 7.21, "PBEsol on the mesh": 8.17}, "axial_b_MHz": {"HSE06": 0.35, "DD-PBE0": 0.35, "r²SCAN": 0.31, "PBEsol": 0.39, "PBEsol on the mesh": 0.39}, "principal_values_in_HSE06_MHz": [8.08, 7.05, 7.02], "axis_of_b_in_HSE06": "0.01 0.00 1.00", "quadrupole_coupling_eQVzz/h_MHz": {"HSE06": 1.86, "DD-PBE0": 1.87, "r²SCAN": 1.93, "PBEsol": 2.03, "PBEsol on the mesh": 2.0}, "η_in_HSE06": 0.83}, {"nucleus": "¹⁴N", "count": 1, "place_Å": "-0.90 -0.52 -1.53", "from_the_nearest_atom_with_the_most_spin_Å": 3.35, "neighbours": "3 Al at 1.84 to 1.89 Å, 1 Li at 1.98 Å and 1 Sc at 2.78 Å", "spin_on_each_atom": {"HSE06": 0.025, "DD-PBE0": 0.025, "r²SCAN": 0.03, "PBEsol": 0.035, "PBEsol on the mesh": 0.038}, "spin_in_its_sphere_in_HSE06": {"s": 0.001, "p": 0.018}, "isotropic_a_MHz": {"HSE06": 2.39, "DD-PBE0": 2.37, "r²SCAN": 3.04, "PBEsol": 1.97, "PBEsol on the mesh": 1.81}, "core's_part_of_a_in_HSE06_MHz": -1.25, "axial_b_MHz": {"HSE06": 1.38, "DD-PBE0": 1.4, "r²SCAN": 1.64, "PBEsol": 1.77, "PBEsol on the mesh": 1.86}, "principal_values_in_HSE06_MHz": [5.16, 1.02, 1.0], "axis_of_b_in_HSE06": "0.53 0.30 0.79", "quadrupole_coupling_eQVzz/h_MHz": {"HSE06": 1.03, "DD-PBE0": 1.03, "r²SCAN": 1.05, "PBEsol": 1.04, "PBEsol on the mesh": 0.99}, "η_in_HSE06": 0.82}], "agreement_between_methods": {"about": "Each is against HSE06. The overlap is 1 − Σ|s − s′|/Σ(|s| + |s′|) over all atoms, and is 1 where their spins are the same. The counts and the mean are over the shells above that have a principal value of 5 MHz or more in HSE06, and the mean is of the changes' sizes, in the principal value whose axis lies nearest to that of HSE06's largest. DD-PBE0 has nearly HSE06's share of exact exchange in this host, so their agreement is little test.", "DD-PBE0": {"overlap_of_the_atoms'_spins": 1.0, "shells_with_the_same_sign_of_a": "8 of 8", "same_strongest_shell": true, "mean_change_in_the_largest_principal_value_percent": 1}, "r²SCAN": {"overlap_of_the_atoms'_spins": 0.92, "shells_with_the_same_sign_of_a": "7 of 7", "same_strongest_shell": true, "mean_change_in_the_largest_principal_value_percent": 15}, "PBEsol": {"overlap_of_the_atoms'_spins": 0.79, "shells_with_the_same_sign_of_a": "7 of 8", "same_strongest_shell": true, "mean_change_in_the_largest_principal_value_percent": 32}}, "host_crystal": {"space_group": "P6_3mc", "primitive_cell_Å": ["3.1071 0.0000 0.0000", "-1.5536 2.6908 0.0000", "0.0000 0.0000 4.9789"], "supercell_matrix": [[-4, 0, 0], [1, -2, 2], [2, 5, 0]], "nearest_image_Å": 12.4}, "run_times": ["a rough start in PBEsol or PBEsol+U, an HSE06 relaxation, and the couplings in HSE06 and then in the three other methods, and in PBEsol on a mesh, in VASP (160 atoms): 3,691 s on 16 vCPUs (AMD EPYC)."]}